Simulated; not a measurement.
{"film": "amorphous In–Ga–Zn oxide (In:Ga:Zn = 2:3:1)", "defect": "an oxygen vacancy", "method": "Plane-wave PAW DFT in VASP 6.6.1, with the potentials In_d, Ga_d_GW, Zn, O and H, at 450 eV, in a periodic amorphous cell of about 72 metal atoms, made self-consistent at the one k-point (¼, ¼, ¼). Each run begins with a rough one in PBEsol, which in a charged cell gives a BRMIX warning, as it starts from neutral atoms. Every run is a single point at a structure that r²SCAN relaxed in our DFT code, in a cell that a learned potential had quenched. A defect's structure is a minimum from a search about one site. It needn't be the lowest there, nor its charge the stable one. The cell has one defect for about 100 O, and a uniform background cancels any charge. Its O are matched to the perfect film's by the least movement, which also names any vacant site, and a distance from the defect is from the nearest of that site and its H. r²SCAN and LAK are meta-GGAs, and HSE06 is a screened hybrid. A shift is a core electron's binding energy, as XPS sees it, less its element's mean in the perfect cell. An initial-state shift has no hole, and is that of the depth of r²SCAN's 1s level, for the metals too. A shift with the hole comes from the cost in total energy of taking an electron from one atom's O 1s, In 3d, Ga 2p or Zn 2p shell and out of the cell, while the valence electrons relax, without spin, and the atoms and the other core electrons are held. That cost less the 1s level's depth is set against its mean over eight O, or two atoms of that metal, drawn at random from the perfect cell, and the difference is added to the initial-state shift. A defect's cell is aligned with the perfect one on the levels of the half of the atoms that lie furthest from the defect. The atoms described are any hydroxyl's O, the nearest metal to any H on metal and, where electrons are trapped, the nearby metal or pair of metals whose spheres gain most s electrons in r²SCAN. Beside an H, those must also match the metals that hold the electrons in our DFT code. If that leaves no O or no metal, the most changed one is added, which is that within 4 Å whose 1s level the defect moves most, up or down. In, Ga and Zn count as bonded to O within 2.65, 2.35 and 2.5 Å, and to H within 2.45, 2.2 and 2.25, and H to O within 1.3.", "film's_making": "The film is modelled by 8 cubic, periodic and stoichiometric cells of 174 atoms, with no surface and no hydrogen of their own. A learned potential cooled each from a melt, at 10 K/ps from 1,900 to 700 K, at no pressure. r²SCAN relaxed the cells to zero pressure, though a cube keeps a shear stress of about 1 GPa, and aged them: it put a vacancy (neutral, and +2) or a proton at each O, or a hydride beside each metal atom, relaxed, undid that and relaxed again, and kept any form that was over 0.04 eV lower with no O–O or metal–metal bond. A wider search can still find lower ones. A sputtered or ALD film isn't made so, and its structure may differ.", "known_errors": "An initial-state shift can have the wrong sign beside a defect: in our first 450 or so defects, r²SCAN's hole added 0.4 to 1.0 eV at a hydroxyl, and took 0.3 to 1.0 eV from a metal with trapped electrons, 0.2 ± 0.1 from a hydride's metal and 0.1 ± 0.2 from an O beside a vacancy. Beside a charged defect that was alone, with no free carriers, the shifts would be roughly 0.2 eV higher for each positive charge and lower for each negative one, which can be 100% of them, and that isn't added. The few drawn atoms leave the zero of the shifts with a hole unsure by about 0.04 eV, or 8% of a shift of 0.5 eV. In five defects' cells, a cutoff of 600 eV or four k-points moved r²SCAN's shifts by at most 0.01 eV, or 2% of their mean size. Between gases, such shifts were within about 5% of those of PySCF with all electrons, though each metal had only two or three gases. No larger cell was tried, and no second code has repeated a film.", "lab_check": "Against hydroxyls' measured O 1s shifts in eight crystalline hydroxides and oxyhydroxides, r²SCAN's were 14% (0.16 eV) off on average, mostly too small, which passes our bar of 25%. LAK's and HSE06's were 12% off. In amorphous InGaZnO₄, ZnGa₂O₄ and ZnAl₂O₄, seven separations of O 1s from a metal's line, less the same in that metal's own oxide, were 92% (0.23 eV) off in r²SCAN, which misses that bar, though the sources themselves scatter by 0.1 to 0.3 eV. The shifts of metal–metal bonds in GaSe and InSe had the right sign and were 33% too small, but are too few for a test. No shift at a vacancy or a hydride was checked.", "series": "XPS shifts: oxygen vacancies in amorphous In–Ga–Zn oxide (In:Ga:Zn = 2:3:1)", "cell": {"name": "cell 5, site 122", "atoms_with_no_defect": "In24 Ga36 Zn12 O102", "side_Å": 12.95, "film's_density_g/cm³": 5.81}, "charge": "0", "metals_about_the_vacant_site_in_the_perfect_film": "InGa2", "atoms_within_4_Å_of_the_defect_or_described_below,_by_their_numbers_in_this_cell,_xyz_in_Å": "the vacant site: 0.00 0.00 0.00; Ga 33: 0.94 0.08 1.40; Ga 28: 1.43 -0.41 -0.93; In 4: -2.60 0.19 -0.22; O 76: -0.04 -1.14 2.48; O 171: 0.70 1.81 2.24; O 166: -2.16 0.97 1.80; O 152: 1.45 0.51 -2.55; O 134: 1.26 -2.28 -1.46; O 164: -1.90 2.27 -0.52; O 122: -2.42 -1.63 0.87; O 124: 2.43 1.90 -0.27; In 20: -1.05 2.72 1.37; O 114: 2.72 -0.22 1.78; Zn 61: -1.94 -0.89 2.73; Ga 57: 0.18 -2.86 2.00; O 86: 3.28 -0.84 -0.93; O 88: -2.84 -0.73 -2.08; Ga 25: -0.14 -2.74 -2.53; Ga 36: 0.20 0.30 -3.88; Ga 56: -2.18 -3.23 -0.03; Zn 60: 1.99 3.23 0.96; O 168: 0.30 3.92 0.25; In 22: -0.91 3.20 -2.13", "atoms": [{"line": "O 1s of atom 114", "is": "the most changed O within 4 Å", "neighbours_(and_how_many_O_each_metal_has)": "Ga at 1.81 Å (4 O), Ga at 1.85 Å (3 O), In at 2.24 Å (6 O)", "from_the_defect_Å": 3.26, "in_the_perfect_film": "Ga at 1.82 Å (4 O), Ga at 1.83 Å (4 O), In at 2.32 Å (6 O)", "moved_from_there_Å": 0.34, "initial-state_shift_in_r²SCAN_eV": -0.29, "of_which_the_change_from_the_perfect_film_eV": -0.25, "shift_with_the_hole_eV": {"r²SCAN": -0.25, "LAK": -0.25, "HSE06": -0.27}}, {"line": "Ga 2p of atom 28", "is": "a metal with a share of the trapped electrons", "neighbours": "O at 1.87, 1.90 and 1.94 Å; nearest metal Ga at 2.44 Å", "from_the_defect_Å": 1.76, "in_the_perfect_film": "O at 1.84, 1.86, 1.88 and 1.94 Å; nearest metal Ga at 2.84 Å", "moved_from_there_Å": 0.17, "s_electrons_gained_in_r²SCAN": 0.11, "initial-state_shift_in_r²SCAN_eV": 0.02, "of_which_the_change_from_the_perfect_film_eV": 0.03, "shift_with_the_hole_eV": {"r²SCAN": -0.4, "LAK": -0.42, "HSE06": -0.46}}, {"line": "Ga 2p of atom 33", "is": "a metal with a share of the trapped electrons", "neighbours": "O at 1.85, 1.90 and 1.93 Å; nearest metal Ga at 2.44 Å", "from_the_defect_Å": 1.69, "in_the_perfect_film": "O at 1.82, 1.85, 1.87 and 1.87 Å; nearest metal Ga at 2.92 Å", "moved_from_there_Å": 0.37, "s_electrons_gained_in_r²SCAN": 0.09, "initial-state_shift_in_r²SCAN_eV": 0.28, "of_which_the_change_from_the_perfect_film_eV": 0.02, "shift_with_the_hole_eV": {"r²SCAN": -0.11, "LAK": -0.14, "HSE06": -0.16}}], "other_atoms_within_4_Å": {"columns": "the atom (and its neighbours), its distance from the defect in Å, its initial-state shift in r²SCAN, and the change in that from the perfect film, in eV", "rows": ["In 4 (5 O, was 6 O) 2.62 0.35 0.21", "O 76 (Ga2Zn) 2.73 0.54 -0.18", "O 171 (InGa2Zn) 2.96 0.85 -0.15", "O 166 (In3Zn) 2.97 0.03 0.17", "O 152 (InGa2) 2.98 -0.03 0.04", "O 134 (Ga3) 2.98 0.25 0.07", "O 164 (In4) 3.00 0.49 0.12", "O 122 (In2GaZn) 3.04 0.21 -0.02", "O 124 (In2Zn) 3.09 -0.34 -0.24", "In 20 (5 O) 3.22 0.30 -0.01", "Zn 61 (5 O) 3.46 0.18 0.06", "Ga 57 (4 O) 3.49 0.18 -0.11", "O 86 (InGa2) 3.51 -0.55 -0.03", "O 88 (InGaZn) 3.60 -0.77 0.02", "Ga 25 (4 O) 3.73 0.03 0.00", "Ga 36 (4 O) 3.90 -0.08 -0.01", "Ga 56 (4 O) 3.90 -0.18 0.00", "Zn 60 (4 O) 3.91 0.20 -0.17", "O 168 (InGaZn) 3.94 0.20 0.03", "In 22 (5 O) 3.95 0.41 0.01"]}, "initial-state_shifts_in_r²SCAN_of_the_cell's_101_O": {"mean_change_from_the_perfect_film_of_the_12_within_4_Å_eV": -0.03, "greatest_eV": {"here": 0.85, "at_the_same_sites_in_the_perfect_film": 1.01}, "number_over_+0.8_eV": {"here": 2, "at_the_same_sites_in_the_perfect_film": 2}}, "mean_seconds_for_one_hole_on_16_vCPUs,_with_the_last_two_starting_from_r²SCAN's_orbitals": {"the start in PBEsol": 335, "r²SCAN": 520, "LAK": 644, "HSE06": 2917}, "run_times": ["r²SCAN ground state, with core levels and field gradients, in VASP, 2 runs (173 to 174 atoms): 768 to 853 s each on 16 vCPUs (AMD EPYC, Intel Xeon).", "single points with a core hole in r²SCAN, then LAK, then HSE06, in VASP, 3 runs (173 atoms): 3,527 to 4,978 s each on 16 vCPUs (AMD EPYC, Intel Xeon).", "LAK ground state, with core levels and field gradients, in VASP (173 atoms): 918 s on 16 vCPUs (AMD EPYC).", "HSE06 ground state, with core levels and field gradients, in VASP (173 atoms): 3,079 s on 16 vCPUs (Intel Xeon)."]}